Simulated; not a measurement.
{"formula": "Ac2GeCl2", "space_group": "P-3m1", "property": "spin–orbit splittings at the band edges", "method": {"name": "r²SCAN with spin–orbit coupling", "program": "dft", "known_error": "In our tests on 11 semiconductors with no atom heavier than tellurium, r²SCAN's split-off energies were typically 5% under the measured ones (in Carrier and Wei, arXiv:cond-mat/0403409), while its gaps are usually too narrow, and its spin splittings have had only one test against measurement (Sakano et al., arXiv:1205.3005)."}, "notes": ["The bands, and so the gap, were made self-consistent with spin–orbit coupling, with no atom moved.", "The crystal has an inversion, which with time reversal keeps every level twofold, so no band's spins are split."], "caution": "The crystal's structure or ground state is in some doubt; see the notes after the results.", "structure": {"cell": {"a": 4.711, "c": 8.174}, "sites": [["Ac", "2d", "1/3", "2/3", 0.2101], ["Ge", "1a", 0, 0, 0], ["Cl", "2d", "1/3", "2/3", 0.6165]], "relaxed_in": "r²SCAN+rVV10", "starting_structure": "a calculated one from the Alexandria database"}, "values": {"r²SCAN_gap_without_the_coupling_eV": 0.87, "r²SCAN_gap_with_the_coupling_eV": 0.82, "valence_top_at": "M", "conduction_bottom_at": "M", "valence_spin_splitting_meV": 0, "valence_spin_splitting_coefficient_α_eV_Å": 0, "conduction_spin_splitting_meV": 0, "conduction_spin_splitting_coefficient_α_eV_Å": 0}, "ground_state": {"method": "r²SCAN+rVV10", "program": "dft", "energy_above_hull_meV_per_atom": 0, "magnetic_order": "none"}, "notes_on_the_results": {"notes": ["Without the coupling, neither edge is a threefold level that lies clear of the other bands, so no split-off energy is given.", "The remaining notes are on the crystal's structure and ground state.", "At its size, the gap in r²SCAN+rVV10 is typically 20 to 40% too narrow, by our tests, and can be under half the real one."]}, "run_times": {"this_property": ["r²SCAN single point, 2 runs (5 atoms): 5 s (75 k-points) and 14 s (288 k-points) on 4 vCPUs (Intel Xeon).", "r²SCAN single point with band energies, 2 runs (5 atoms, 196 k-points): 13 s (bands at 21 k-points) and 44 s (bands at 118 k-points) on 4 vCPUs (Intel Xeon).", "r²SCAN+SOC single point with band energies (5 atoms, 144 k-points, with a search for the band edges over many further k-points): 63 s on 16 vCPUs (Intel Xeon).", "Together these used 22 vCPU-minutes."]}}